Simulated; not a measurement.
{"material": "amorphous Sn₆₀In₂₀W₂₀ oxide", "nominal_atomic_percent": {"In": 6.45, "O": 67.74, "Sn": 19.35, "W": 6.45}, "how_its_cells_were_made": "The learned potential PET-MAD-S 1.6 cooled 6 melts of about 99 atoms (starting temperature 3300 to 3600 K) at 73 to 79 K/ps, with its pressure corrected to DFT's, to 45% of their starting temperature, and then to 300 K in a few ps. VASP, in r²SCAN+rVV10 without spin, then relaxed each glass's atoms and volume at 0 K. Springs kept the hot anions from pairing. So fast a quench leaves more disorder than a real glass has, and the composition may really crystallise or unmix.", "cells": 6, "density": {"method": "The volume that VASP's r²SCAN+rVV10 gave after the learned potential's quench.", "known_error": "It was 4% from the measured density (root mean square) in 45 oxide glasses and dense films.", "g_per_cm3": 6.76}, "thermal_conductivity": {"method": "Calculated by the harmonic theory of Allen and Feldman, in r²SCAN+rVV10 without spin, by our plane-wave PAW DFT code. That relaxed each cell's atoms again at its volume, to 0.003 eV/Å, and found its force constants by perturbation theory, at 500 eV and Γ. They were interpolated to 4×4×4 wavevectors, with the long-ranged forces of the Born charges. A mode's diffusivity sums its couplings to the others by the heat flux, and we gave that sum's delta function a Gaussian's standard deviation of 1.1 to 1.2 meV, which is four spacings of the lower half of the modes. The modes have Bose–Einstein statistics, and the structure is frozen at every temperature. Anharmonicity, the long free paths of sound waves, any electrons' heat and a film's interfaces are left out.", "known_error": "It usually reads low, and it failed its check on films. For about 55 bulk oxide glasses at room temperature, it gave a median 0.8 of the measured value, and 0.65 to 1.1 for eight in ten. About a quarter of those were measured as diffusivities, which we multiplied by our own heat capacities. For 19 oxide and nitride films the median was 0.8 too, but that range was 0.5 to 1.6, and it predicted the changes between one laboratory's films no better than assuming none. In–Zn and In–Ga–Zn oxides read 0.45 to 0.75, and no oxide of Hf or Zr could be checked. Other temperatures are nearly unchecked, and the cold values can be much lower still, as Si₃N₄'s was at 100 K.", "numerical_tests": "In tests on three to fourteen oxide cells each, other k-points, a higher cutoff or HSE06 moved the value at 300 K by under 2%. Twice the atoms moved Al₂O₃'s by 2%, and SiO₂'s by −1 ± 8%. VASP's force constants, with our own sum, agreed within 3% in two cells.", "cautions": ["Some of these results are doubtful; see the notes after them."], "at_300_k_w_per_m_k": 0.7, "its_standard_error_over_the_cells": 0.01, "by_cell_at_300_k_w_per_m_k": {"1": 0.747, "2": 0.674, "3": 0.729, "4": 0.679, "5": 0.694, "6": 0.677}, "thermal_diffusivity_at_300_k_mm2_per_s": 0.294, "by_temperature_w_per_m_k": {"100 K": 0.383, "150 K": 0.508, "200 K": 0.595, "250 K": 0.656, "300 K": 0.7, "400 K": 0.754, "500 K": 0.785, "600 K": 0.803}, "notes_on_the_results": {"cautions": ["In cell 1, some interpolated modes away from Γ are imaginary, and are left out."]}}, "minimum_thermal_conductivity": {"method": "Cahill and Pohl's formula, for comparison, with the speeds of sound from Voigt's averages of VASP's r²SCAN+rVV10 elastic constants. For those a learned potential proposed how the ions follow a strain.", "known_error": "For about 75 oxides and nitrides, the value at 300 K was a median 1.0 times the measured one, and 0.7 to 1.6 for eight in ten. Such cells' Young's moduli average about a fifth under the measured ones, so the speeds are probably a tenth low.", "longitudinal_and_transverse_speeds_km_per_s": [4.65, 2.49], "at_300_k_w_per_m_k": 0.88, "at_high_temperature_w_per_m_k": 0.97}, "thermodynamics": {"method": "Our harmonic sums over the same r²SCAN+rVV10 modes of our DFT code, at constant volume.", "known_error": "They weren't checked against measurements. They leave out anharmonicity, expansion, the glass transition and the configurational entropy.", "heat_capacity_j_per_g_k": {"100 K": 0.151, "150 K": 0.223, "200 K": 0.278, "250 K": 0.321, "300 K": 0.352, "400 K": 0.393, "500 K": 0.416, "600 K": 0.431}, "vibrational_entropy_at_300_k_j_per_k_and_mole_of_atoms": 20.1, "zero_point_energy_mev_per_atom": 69.5}, "vibrations": {"method": "Our sums over the same harmonic r²SCAN+rVV10 modes and Allen–Feldman diffusivities of our DFT code, with the cells pooled. A participation ratio is 1 where all atoms share a mode's energy equally.", "known_error": "They weren't checked against measurements. In four cells of various glasses, VASP's wavenumbers agreed within about 5 cm⁻¹ (root mean square). So small a cell describes the lowest band poorly, and overstates a localised mode's participation ratio.", "columns": ["per cent of the modes", "their mean diffusivity in mm²/s", "per cent of the conductivity at 300 K", "their mean participation ratio at Γ", "per cent of the infrared intensity at Γ, by the Born charges of every cell"], "by_wavenumber_per_cm": {"0 to 100": [9.8, 0.524, 23.2, 0.25, 1.2], "100 to 200": [19.0, 0.368, 30.4, 0.33, 5.9], "200 to 300": [16.9, 0.253, 17.3, 0.37, 12.7], "300 to 400": [13.0, 0.214, 10.1, 0.3, 16.2], "400 to 500": [12.1, 0.211, 8.0, 0.26, 15.6], "500 to 600": [9.9, 0.211, 5.5, 0.2, 17.4], "600 to 700": [8.1, 0.189, 3.3, 0.16, 11.0], "700 to 800": [5.7, 0.136, 1.4, 0.11, 9.4], "800 to 900": [3.2, 0.17, 0.7, 0.08, 7.8], "900 to 1000": [1.9, 0.036, 0.1, 0.04, 2.5], "1000 to 1100": [0.3, 0.008, 0.0, 0.04, 0.3]}}, "dielectric_response": {"method": "Perturbation theory in r²SCAN+rVV10 by our DFT code, on a shifted 2×2×2 mesh, with the ions' part from the harmonic modes at Γ. One soft mode can dominate that part in a cell, so these are medians over every cell.", "known_error": "These weren't themselves checked against measurements. In 356 oxide cells both constants were a median 2% above those of a method in VASP, whose static constant erred by about 25% against measured oxides. That one was 1.6 to 1.8 times too high for five of nine films with much La or Zr, and only 0.4 to 0.6 of the four highest measured constants, those of Nb₂O₅, SrTa₂O₆, LaLuO₃ and a bismuth borate.", "electronic_dielectric_constant": 4.28, "static_dielectric_constant": 15.9, "mean_born_charges_e": {"In": 3.54, "O": -2.11, "Sn": 4.24, "W": 5.93}}, "run_times": ["r²SCAN+rVV10 relaxation, perturbation theory with a field and Allen–Feldman sums in our DFT code, 6 runs (96 to 101 atoms): 568 to 713 s each on 16 vCPUs (AMD EPYC)."]}